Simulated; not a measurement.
{"formula": "ScHf3C4", "space_group": "P2/c", "property": "electric field gradients and quadrupole couplings", "method": {"name": "r²SCAN", "program": "dft", "known_error": "In our tests on 74 crystals, 83 quadrupole couplings of various elements lay typically 10% from the measured ones, and within 25% four times in five, though small ones can be far off."}, "notes": ["The gradients are for atoms at rest. Vzz is the tensor's principal value of largest size. A coupling is the size of eQVzz/h, for the isotope's tabulated quadrupole moment Q (Stone, IAEA, INDC(NDS)-0833, 2021). A site's number counts its element's sites in the structure's order.", "Spin–orbit coupling is left out, which can move the gradients at and beside Hf. In our tests it moved some heavy elements' by next to nothing, and Bi's in Bi₂Se₃ by over half."], "caution": "Some of these results are doubtful; see the notes after them.", "values": {"sites": {"Sc": {"Vzz_1e21_V_per_m2": 0.18, "asymmetry": 0.13, "Vzz_axis": "towards a neighbouring C", "isotope": "45Sc", "quadrupole_coupling_size_MHz": 0.945, "highest_NQR_line_MHz": 0.202}, "Hf1": {"Vzz_1e21_V_per_m2": -0.26, "asymmetry": 0.49, "isotope": "177Hf", "quadrupole_coupling_size_MHz": 20.8, "highest_NQR_line_MHz": 4.35}, "Hf2": {"Vzz_1e21_V_per_m2": 5.07, "asymmetry": 0.0, "isotope": "177Hf", "quadrupole_coupling_size_MHz": 413, "highest_NQR_line_MHz": 88.5}, "Hf3": {"Vzz_1e21_V_per_m2": -5.03, "asymmetry": 0.01, "isotope": "177Hf", "quadrupole_coupling_size_MHz": 410, "highest_NQR_line_MHz": 87.8}, "C1": {"Vzz_1e21_V_per_m2": 0.08, "asymmetry": 0.5}, "C2": {"Vzz_1e21_V_per_m2": -0.09, "asymmetry": 0.8}}}, "structure": {"cell": {"a": 5.69, "b": 6.569, "c": 5.69, "beta": 109.51}, "sites": [["Sc", "2e", 0, 0.1241, 0.25], ["Hf", "2e", 0, 0.6261, 0.25], ["Hf", "2f", 0.5, 0.3738, 0.25], ["Hf", "2f", 0.5, 0.8762, 0.25], ["C", "4g", 0.2511, 0.3776, 0.5029], ["C", "4g", 0.2558, 0.1282, 0.9989]], "relaxed_in": "r²SCAN", "starting_structure": "a calculated one from the Alexandria database"}, "ground_state": {"method": "r²SCAN", "program": "dft", "energy_above_hull_meV_per_atom": 43, "magnetic_order": "none"}, "notes_on_the_results": {"notes": ["At Hf1, Hf2, Hf3, C1 and C2, a coarser mesh of k-points may change the gradient by up to a quarter, or by 0.04 × 10²¹ V/m² where it is small.", "Where the asymmetry is near 1, Vzz's sign and axis say little."]}, "run_times": {"this_property": ["r²SCAN single point with electric field gradients, 2 runs (16 atoms): 18 s (432 k-points) and 34 s (960 k-points) on 16 vCPUs (AMD EPYC)."]}}